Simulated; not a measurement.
{"formula": "Bi", "space_group": "I4/mmm", "property": "plasma frequency and Fermi velocity", "method": {"name": "r²SCAN+rVV10", "program": "The DFT code and BoltzTraP2 26.3.1", "known_error": "In our tests on 28 metals, its plasma frequencies missed the measured ones by 13% in the median and were mostly too high, most of all in the magnets Fe and FeSn, at 1.7 and 2.6 times the measured."}, "notes": ["BoltzTraP2 interpolated the bands from 3480 irreducible k-points. The sums over the Fermi surface are at 300 K, without spin–orbit coupling. The plasma frequency is Drude's, unscreened. All electrons are taken to have one mean free path λ, which isn't calculated. Correlations that make electrons heavier are left out."], "caution": "The crystal's structure or ground state is in some doubt; see the notes after the results.", "values": {"plasma_frequency_eV": 8.96, "rms_fermi_velocity_1e5_m_per_s": 15.3, "resistivity_times_mean_free_path_1e-16_ohm_m2": 9.61, "lowest_plasma_frequency_eV": 5.09, "highest_plasma_frequency_eV": 10.37, "resistivity_times_mean_free_path_along_best_axis_1e-16_ohm_m2": 7.3, "resistivity_times_mean_free_path_along_worst_axis_1e-16_ohm_m2": 26.2}, "structure": {"cell": {"a": 3.253, "c": 12.673}, "sites": [["Bi", "4e", 0, 0, 0.1202]], "relaxed_in": "r²SCAN+rVV10", "starting_structure": "a calculated one from the Open Quantum Materials Database"}, "ground_state": {"method": "r²SCAN+rVV10", "program": "dft", "energy_above_hull_meV_per_atom": 79, "magnetic_order": "none"}, "notes_on_the_results": {"notes": ["The plasma frequency is 10.37 eV in the ab plane and 5.09 along c, with a root mean square of 8.96. On their own k-mesh, these sums have 0.44 states per eV and atom at the Fermi level.", "The resistivity times λ is 7.30 × 10⁻¹⁶ Ω m² in the ab plane and 26.2 along c, with a harmonic mean of 9.61.", "The remaining notes are on the crystal's structure and ground state.", "The crystal's relaxation began in space group Fmmm with 2 atoms in the primitive cell, and ended within 0.03 Å of the higher symmetry of space group I4/mmm.", "The crystal lies 79 meV per atom above another structure of this formula, a measured one (COD 9009658) in space group R-3m.", "Spin–orbit coupling takes the ground state's density of states at the Fermi level from 0.48 to 0.67 per eV per atom. So large a change may come from a sharp peak, and is then unreliable."]}, "run_times": {"this_property": ["r²SCAN+rVV10 single point with band energies, 5 runs (2 atoms, 675 k-points): from 9 s (bands at 320 k-points) to 21 s (bands at 484 k-points) on 4 vCPUs (Intel Xeon), summing to 76 s.", "r²SCAN+rVV10 single point with band energies, 2 runs (2 atoms, 675 k-points): 8 s (bands at 1,213 k-points) and 12 s (bands at 3,480 k-points) on 16 vCPUs (Intel Xeon).", "BoltzTraP2, band interpolation and Boltzmann transport, 3 runs (2 atoms, 4 bands): from 11 s (484 irreducible k-points) to 13 s (192 irreducible k-points) on 4 vCPUs (AMD EPYC), summing to 36 s.", "BoltzTraP2, band interpolation and Boltzmann transport (2 atoms, 4 bands, 3,480 irreducible k-points): 45 s on 32 vCPUs (AMD EPYC).", "Together these used 37 vCPU-minutes."]}}